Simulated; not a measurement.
{"formula": "La3Ga5O12", "space_group": "Ia-3d", "property": "dielectric response", "method": {"name": "r²SCAN perturbation theory, at 0 K", "program": "dft", "known_error": "In our tests against measurements, in r²SCAN, electronic permittivities of main-group and closed-shell compounds were typically 4% too high (65 crystals), and static ones under 20 were 4% off (85, mostly measured at room temperature)."}, "notes": ["The indices and the reflectance, at normal incidence, hold well below the gap and above the vibrations, and the polarisability is by Clausius and Mossotti's relation.", "Tensors have x along a and y in the plane of a and b, and a Born tensor is that of the atom at its site's listed position, with a row for each direction of the field. An element's sites are numbered in the structure's order.", "The listed frequencies are harmonic, at Γ and transverse, with each degenerate set given once. Stability away from Γ wasn't calculated.", "The remaining notes are on the crystal's structure and ground state.", "The gap in r²SCAN is typically 20 to 30% too narrow, by our tests."], "values": {"static_permittivity": 13.5, "electronic_permittivity": 3.99, "ionic_permittivity": 9.55, "refractive_index": 2.0, "principal_refractive_indices": [1.997, 1.997, 1.997], "birefringence": 0.0, "reflectance_below_the_gap": 0.111, "electronic_polarisability_Å3_per_formula_unit": 30.2, "static_permittivity_tensor": [[13.5, 0, 0], [0, 13.5, 0], [0, 0, 13.5]], "electronic_permittivity_tensor": [[3.99, 0, 0], [0, 3.99, 0], [0, 0, 3.99]], "born_charges_e": [{"site": "La", "mean": 4.02, "tensor": [[4.28, 0, 0], [0, 3.89, -0.07], [0, -0.07, 3.89]]}, {"site": "Ga1", "mean": 3.42, "tensor": [[3.42, -0.02, 0.24], [0.24, 3.42, -0.02], [-0.02, 0.24, 3.42]]}, {"site": "Ga2", "mean": 2.83, "tensor": [[3.28, 0, 0], [0, 2.61, -0.02], [0, 0.02, 2.61]]}, {"site": "O", "mean": -2.28, "tensor": [[-2.28, 0.03, -0.08], [0.09, -2.08, 0.21], [-0.14, 0.19, -2.49]]}], "infrared_active_frequencies_cm-1": [83, 110, 115, 140, 189, 219, 235, 278, 307, 320, 341, 354, 407, 432, 542, 569, 625], "permittivity_that_each_adds": [0.19, 0.34, 0.61, 0.24, 0.01, 0.48, 0.75, 0.02, 3.64, 0.13, 2.03, 0.19, 0.01, 0.13, 0.45, 0.3, 0.02], "other_optical_frequencies_cm-1": [86, 101, 102, 108, 108, 112, 121, 123, 137, 143, 145, 157, 157, 162, 169, 175, 178, 187, 204, 212, 214, 217, 223, 230, 244, 246, 254, 262, 266, 268, 270, 284, 298, 300, 304, 309, 320, 328, 329, 332, 333, 333, 334, 338, 340, 343, 367, 372, 381, 388, 393, 431, 437, 439, 456, 464, 468, 471, 476, 479, 496, 506, 519, 523, 541, 551, 560, 579, 589, 605, 624, 644, 663, 674, 674, 675, 677, 692, 695, 698], "highest_polar_longitudinal_frequency_cm-1": 667}, "structure": {"cell": {"a": 12.662}, "sites": [["La", "24c", 0.125, 0, 0.25], ["Ga", "16a", 0, 0, 0], ["Ga", "24d", 0.375, 0, 0.25], ["O", "96h", 0.0314, 0.0497, 0.6478]], "relaxed_in": "r²SCAN", "starting_structure": "a calculated one from the Materials Project"}, "ground_state": {"method": "r²SCAN", "program": "dft", "energy_above_hull_meV_per_atom": 0, "magnetic_order": "none"}, "notes_on_the_results": {"notes": ["Of the 9.55 that the ions add to the mean permittivity, 3.64 comes from the vibration at 307 cm⁻¹ (kinetic energy 62% O, 24% Ga and 14% La) and 2.03 from that at 341 cm⁻¹ (60% O and 37% Ga). The lowest vibration that adds 0.1 or more is at 83 cm⁻¹ (79% La and 14% Ga), and adds 0.19. The polar vibrations' mean frequency, weighted by what each adds and taken over inverse squares, is 218 cm⁻¹.", "The lowest optical vibration's kinetic energy is 79% La and 14% Ga, and the highest one's 100% O.", "The structure's symmetry forbids piezoelectricity."]}, "run_times": {"this_property": ["r²SCAN DFPT Γ-point phonons, permittivity and Born charges with their ground state (80 atoms, 3×3×3 k-mesh): 70 min on 32 vCPUs (AMD EPYC)."]}}